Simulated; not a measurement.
{"formula": "MgZnSeS", "space_group": "P3m1", "property": "lattice thermal conductivity", "of": {"temperature_K": 600}, "method": {"name": "the phonons' Boltzmann equation with three-phonon, four-phonon and isotope scattering, and wave-like tunnelling between branches, on forces from r²SCAN", "program": "The DFT code, phono3py 4.13 and FourPhonon 1.3, with our own scripts for the force constants", "known_error": "In our tests near 300 K, some in PBEsol, crystals that were too anharmonic for this method or had imaginary modes came out at 0.3 to 4 times the measured value."}, "notes": ["Mg and Zn are ordered here on sites with like surroundings, over which a real sample may mix them at random. The conductivity is the ordered model's. Scattering by disorder is left out, so the disordered alloy's may be several times lower, above all where it mixes unlike masses.", "Wavevectors q are in the reciprocal axes of the conventional cell.", "The remaining notes are on the crystal's structure and ground state.", "The gap in r²SCAN is typically 20 to 30% too narrow, by our tests."], "caution": "Some of these results are doubtful; see the notes after them.", "values": {"conductivity_W_per_m_K": null}, "structure": {"cell": {"a": 3.995, "c": 6.586}, "sites": [["Mg", "1a", 0, 0, 0], ["Zn", "1b", "1/3", "2/3", 0.4793], ["Se", "1b", "1/3", "2/3", 0.8512], ["S", "1a", 0, 0, 0.3727]], "relaxed_in": "r²SCAN", "starting_structure": "a calculated one from the Open Quantum Materials Database"}, "ground_state": {"method": "r²SCAN", "program": "dft", "energy_above_hull_meV_per_atom": 86, "magnetic_order": "none"}, "notes_on_the_results": {"notes": ["The conductivity isn't settled, since in displacements as large as thermal motion's at 600 K the cubic forces are 30.7% of the harmonic ones, and we trust force constants of the lattice at rest only up to 30%. Its phonons' widths are on average 3.9% of their frequencies. The fitted force constants give no imaginary phonon.", "The solution itself came to 5.50 W/(m K), as a mean over directions. That and the figures below may be far off, and count as no values. In our tests, crystals that were too anharmonic mostly came out at 0.4 to 0.9 times their measured conductivities, but CuI at 4 times. The force constants were fitted to the forces in 150 randomly displaced supercells, with Born charges found by perturbation theory with r²SCAN.", "By direction, the solution came to 5.48 W/(m K) in the plane of a and b, and 5.54 along c.", "The heat capacity is 1.78 MJ/(m³ K). In displacements as large as classical thermal motion's, the cubic forces are 31% of the harmonic ones. The strongest bonds set that figure, which says little of a loosely held atom. Over all the modes, most of which carry little heat, the phonons' widths are on average 3.9% of their frequencies. Four-phonon collisions make 25% of the scattering of those that carry the heat.", "Half of the heat is carried by phonons below 51 cm⁻¹, and nine tenths below 97, in a spectrum that reaches 395 and whose widest gap runs from 278 to 304. Half is carried by free paths of over 43 nm, in modes that hold 1.4% of the heat capacity. Half is carried by phonons that are faster than 2.3 km/s, and half by those that live longer than 16 ps. These medians follow whichever modes still carry the heat, so more scattering can raise them.", "By frequency, in steps of 20 cm⁻¹ from zero, the shares of the heat are 14, 24, 24, 20, 9 and 4%, with 4% above 120. By branch, counted from the lowest at each wavevector, the first 6 carry 31, 33, 17, 9, 8 and 0%, and the other 6 together 2%.", "These are the 8 modes with the largest shares of the heat on this mesh of 3,971 wavevectors, each with its number of equivalent wavevectors, its frequency, speed and lifetime, and their joint share: branch 1 at q = (1/19, 0, 0), ×6, 12 cm⁻¹, 2.4 km/s, 270 ps, 3.7%; branch 3 at q = (1/19, 0, 0), ×6, 25 cm⁻¹, 4.9 km/s, 55 ps, 3.1%; branch 2 at q = (1/19, 0, 1/11), ×6, 19 cm⁻¹, 3.0 km/s, 160 ps, 2.9%; branch 2 at q = (1/19, 0, 0), ×6, 13 cm⁻¹, 2.4 km/s, 140 ps, 1.9%; branch 3 at q = (1/19, 0, 1/11), ×6, 34 cm⁻¹, 4.8 km/s, 34 ps, 1.6%; branch 1 at q = (0, 1/19, 1/11), ×6, 17 cm⁻¹, 2.4 km/s, 120 ps, 1.4%; branch 3 at q = (0, 1/19, 1/11), ×6, 34 cm⁻¹, 4.8 km/s, 30 ps, 1.4%; branch 3 at q = (0, 0, 1/11), ×2, 26 cm⁻¹, 5.6 km/s, 52 ps, 1.3%. The modes nearest Γ also stand for the longer waves that the mesh misses, so their shares, and those of the lowest frequencies, depend on the mesh. The four-phonon rates are sampled at random, so the lifetime and share of a mode that is scattered mostly that way can be far off.", "It would be 38% higher without four-phonon scattering, 2% higher with one isotope of each element, and 2% lower by relaxation times, which treat every collision as resisting the flow. Tunnelling between modes gives 2% of it, or 0.12 W/(m K), which is left out of the shares of the heat above. Our own correction for the longest sound waves, which phono3py's mesh samples poorly, gives 9% of the conductivity. In grains of 100 nm, whose walls scatter every phonon, it is 3.48 W/(m K), or 63% as much. That includes 0.12 W/(m K) of tunnelling, which was calculated again with the walls' scattering added to the modes' widths. Of the heat in those grains, tunnelling aside, half is carried below 62 cm⁻¹ and nine tenths below 107, and the lowest three branches carry 73%. With tunnelling, the conductivity within such a grain is 3.59 W/(m K) along a, 3.59 along b and 3.27 along c.", "By the fitted force constants, the lowest optical mode at Γ is 62 cm⁻¹, moving the atoms mostly perpendicular to c, with 40% of its kinetic energy on Zn, 37% on Se, 12% on S and 11% on Mg; and the lowest mode of the waves that double the cell, at A, is 46 cm⁻¹, moving the atoms mostly perpendicular to c, with 41% of its kinetic energy on Se, 35% on Zn, 13% on S and 11% on Mg. A mode can be low because its atoms are heavy, so these shares needn't show which atom is held most loosely.", "A separate calculation of its harmonic spectrum, by frozen waves, found no imaginary mode at its own wavevectors."]}, "run_times": {"this_property": ["Drawing of randomly displaced supercells: 1 s on 4 vCPUs (AMD EPYC).", "r²SCAN single point, 24 runs: from 7 s (32 atoms, 12 k-points) to 20 s (32 atoms, 36 k-points) on 16 vCPUs (AMD EPYC), summing to 4.7 min.", "r²SCAN single point, 130 runs: from 9 s (16 atoms, 16 k-points) to 28 s (24 atoms, 18 k-points) on 4 vCPUs (AMD EPYC), summing to 39 min.", "r²SCAN DFPT permittivity and Born charges with their ground state (4 atoms, 196 k-points, further k-points of its own for the field's response): 21 s on 4 vCPUs (AMD EPYC).", "phono3py and FourPhonon, phonon Boltzmann transport with three-phonon scattering and randomly sampled four-phonon processes, after a fit of force constants to given forces (4 atoms, 3,971 three-phonon q-points): 4.8 min on 16 vCPUs (AMD EPYC).", "Together these used 5.2 vCPU-hours."]}}